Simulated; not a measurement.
{"formula": "Pd2Cu9Au", "space_group": "P4/mmm", "property": "optical response and colour of a metal", "method": {"name": "r²SCAN", "program": "dft", "known_error": "In our tests on 21 metals, its reflectance near 633 nm missed the measured one by 4 percentage points in the median, but by 19 to 28 in copper, TiN and AuAl₂, and in an earlier test by 38 in VN."}, "notes": ["The spectrum is that of independent particles, without local fields or spin–orbit coupling. The free electrons' damping isn't calculated, but taken as 0.1 eV. The transitions between bands are smeared by 0.1 eV, and their lifetimes, which would smooth peaks and dips, are left out.", "A reflectance is a flat surface's at normal incidence, and the colour is that of its mirror reflection in daylight. They and ε are means over polarisations. The film is free-standing and has that mean ε, and the sunlight is AM1.5G. The sphere is far smaller than the wavelength, and a value for a range is a mean over photon energy.", "r²SCAN puts the filled d bands of Cu too high, so any transitions from them begin too low, in a true metal by some tenths of an eV.", "The lowest plasmon is taken as the first energy at which ε₁ rises through zero with an ε₂ under 2, or under 5 if that zero is sharp."], "structure": {"cell": {"a": 3.694, "c": 11.066}, "sites": [["Pd", "2g", 0, 0, 0.3352], ["Cu", "1c", 0.5, 0.5, 0], ["Cu", "2e", 0, 0.5, 0.5], ["Cu", "2h", 0.5, 0.5, 0.3358], ["Cu", "4i", 0, 0.5, 0.171], ["Au", "1a", 0, 0, 0]], "relaxed_in": "r²SCAN", "starting_structure": "a calculated one from the Alexandria database"}, "values": {"unscreened_plasma_energy_of_free_electrons_eV": 6.68, "least_unscreened_plasma_energy_over_polarisations_eV": 6.58, "polarisation_of_plasmon_and_onset": "none, as they are those of the mean ε", "lowest_plasmon_eV": null, "interband_onset_eV": null, "reflectance_percent": {"450 nm": 57, "550 nm": 64, "633 nm": 70, "650 nm": 71}, "permittivity_at_633_nm": {"ε1": -13, "ε2": 14}, "interband_ε2": {"0.5 eV": 46, "0.75 eV": 46, "1 eV": 36, "1.25 eV": 24, "1.5 eV": 19, "2 eV": 13, "3 eV": 8.8, "5 eV": 5.2}, "plasmonic_quality_−ε1/ε2_at_633_nm": 0.89, "colour_CIELAB": {"L*": 84, "a*": 2, "b*": 7, "C*": 7}, "sunlight_absorbed_by_an_opaque_piece_percent": 28, "daylight_through_a_10_nm_film_percent": 31, "width_of_hyperbolic_range_eV": 0.0, "absorption_of_a_small_sphere_in_water_um2_per_um3": {"400 to 700 nm": 22, "700 to 1350 nm": 3.7}, "mean_interband_ε2_from_800_to_2500_nm": 34}, "ground_state": {"method": "r²SCAN", "program": "dft", "energy_above_hull_meV_per_atom": 1, "magnetic_order": "none"}, "notes_on_the_results": {"notes": ["The free electrons' plasma energy is 6.68 eV (6.7 across c and 6.6 along c). The mean ε₁ first rises through zero at 8.36 eV, but with an ε₂ of 2.8 that is too damped to count as a plasmon. With such a loss a zero counts only if its width is under a fifth of its energy, and this one's width is more than that energy. The mean ε has no plasmon up to 24 eV.", "The mean ε₂ of the transitions between bands is already over 1 at 0.3 eV, the lowest energy that is looked at, so no onset is given.", "The absorption of a small sphere of it in water has no strong, clear peak between 0.5 and 5 eV, but rises to 77 μm² per μm³ by 5 eV. The sphere's plasmon needs ε₁ near −3.5 and a small ε₂.", "From 7.65 eV to 7.80 eV, ε₁ is negative for one polarisation and positive for another. But to count as hyperbolic it has to be larger in size than ε₂ in both, and no such range is 0.05 eV wide. Within that stretch it comes nearest at 7.72 eV, where ε is −0.02 + 3.0i across c and 0.01 + 3.1i along c."]}, "run_times": {"this_property": ["r²SCAN single point with independent-particle optics (12 atoms, 392 k-points, 175 bands, k·p interpolation between the k-points): 3.1 min on 4 vCPUs (Intel Xeon)."]}}